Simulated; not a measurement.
{"material": "P6₃/mmc Tm(0001) on P4₂/mnm IrO₂(100)", "family": "joints between two conductors", "design": {"substrate": "IrO2", "film": "Tm", "fit": 1}, "method": "Our DFT code. r²SCAN+rVV10 with PAW at 480 eV and a dipole correction, on two stoichiometric slabs that meet at one interface, in vacuum. Each slab is about 12 Å thick. The learned potential PET-MAD, with D3, thins the strained film, relaxes each slab's far face, and searches the placings of a few stored endings. It moves a magnetic metal, and some other magnets, only as a whole, and those thin as a usual metal does. For up to three pairs of endings, DFT then relaxes up to 6 Å on each side of the interface, with the rest of the film rigid, and the same atoms of each slab alone. The values are those of the pair with the highest work of separation less the cost of its two cuts, which is the potential's less what the bare slabs gain in DFT. The crystals were relaxed once beforehand in VASP's r²SCAN+rVV10, and PET-MAD ranked their faces.", "check_against_measurements": {"summary": "The works were compared with published values for 30 pairs. The 6 pairs of solid elements, whose values rest on estimated surface energies, were 0.27 J/m² off (root mean square), but the 24 of a metal on a carbide, nitride or boride, mostly measured as liquid drops and then raised by 28% (the median by which the solid metals' calculated surface energies exceed their liquids' measured surface tensions), were 1.3 J/m² too high on average, and their differences hardly beat predicting none (1.15 against 1.26 J/m²). The work functions of 41 faces, nearly all of elements, were 0.31 eV off, and 0.11 eV too low on average. Works between other compounds, and the distance, are unchecked. About a fifth of the library was added after this comparison: most of its magnets, ordered alloys and semimetals, every crystal of over 24 atoms, and those with Pr, Nd or a noble gas.", "properties": {"work of separation": {"bar": "missed, with an error in a change of 1.18 J/m², against a bar of 0.45 and 1.44 for predicting no change", "least_change_taken_as_resolved": "1.45 J/m²"}, "contact potential": {"bar": "missed, with an error in a change of 0.41 eV, against a bar of 0.30 and 0.82 for predicting no change", "least_change_taken_as_resolved": "0.45 eV"}}}, "known_limit": "Where our DFT code holds a lanthanide's 4f shell in the core, it uses pslibrary's PAW files with an added f projector. That projector was set by agreement with VASP, so a repeat in VASP isn't wholly independent.", "no_result": "In the learned potential PET-MAD the two crystals' atoms mix at once, so the search found no abrupt interface."}